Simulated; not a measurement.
{"formula": "CaIrSn", "space_group": "P-62m", "property": "orbital make-up of the electronic states", "method": {"name": "r²SCAN, with Löwdin's projections of the states", "program": "our DFT code", "known_error": "In our tests on 61 crystals, our DFT code and VASP agreed within 0.05 eV on a centre and 1 point on a share nine times in ten, but another choice of orbitals often changes a share by 10 to 60% of itself, and typically moves a centre by 0.1 eV, or by 0.3 for an early metal's d and 0.7 for a metal's p."}, "notes": ["Our DFT code projects the states on free atoms' orbitals, made orthogonal by Löwdin's method, and our own script averages over energy, so counts and shares are approximate.", "A shell's centre is the mean energy of the middle 80% of its filled states, over all its element's atoms, and its marks are the means around their 10% and 90% points. Its count includes its share of the bonds, so a formally empty shell has one too.", "Energies are from the Fermi level, and states are counted down to −12 eV, or −17 for Sn 5s and Sn 5p. A shell may have gaps between its marks, so its centre is a mean and needn't be a level. Weight in a distant band can pull a mark far out, and the centre too.", "Densities of states are of both spins, and are converged to about 5%, except beside narrow peaks and in dips. Those at the Fermi level are averaged over about 0.1 eV, so beside a steep edge they take in its tail.", "The rest of the states lies in shells that aren't named, such as most elements' outer s, or in no orbital, as between the atoms. Most metals' empty p shells aren't projected on, so their neighbours' counts and shares take in part of that weight.", "The empty d shell of Ca is projected on for the shares, and not for the counts.", "The d shell of Ca is wide enough to take in part of the neighbours' states, so its weight at the Fermi level can be too high.", "These states are calculated without spin–orbit coupling, which would split Ir 5d and Sn 5p."], "structure": {"cell": {"a": 7.208, "c": 4.278}, "sites": [["Ca", "3f", 0.4119, 0, 0], ["Ir", "1a", 0, 0, 0], ["Ir", "2d", "1/3", "2/3", 0.5], ["Sn", "3g", 0.7466, 0, 0.5]], "relaxed_in": "r²SCAN", "starting_structure": "a calculated one from the Alexandria database"}, "values": {"filled_shells": {"Ir 5d": {"electrons_per_atom": 8.5, "centre_eV": -2.13, "lower_mark_eV": -3.6, "upper_mark_eV": -1.1}, "Sn 5s": {"electrons_per_atom": 1.5, "centre_eV": -7.67, "lower_mark_eV": -9.7, "upper_mark_eV": -2.8}, "Sn 5p": {"electrons_per_atom": 2.9, "centre_eV": -3.15, "lower_mark_eV": -5.7, "upper_mark_eV": -0.5}}, "states_at_the_fermi_level_per_eV_per_atom": 0.48, "mean_states_per_eV_per_atom_in_ranges_from_the_fermi_level": {"−1.5 to 0 eV": 0.57, "−0.3 to 0 eV": 0.52, "0 to 0.3 eV": 0.42, "0 to 1.5 eV": 0.46}, "shares_at_the_fermi_level_percent": {"Sn 5p": 40, "Ir 5d": 33, "Ca 3d": 16, "Sn 5s": 3, "the rest": 8}, "states_at_the_fermi_level_per_eV_per_atom_of_its_element": {"Ca 3d": 0.24, "Ir 5d": 0.47, "Sn 5s": 0.045, "Sn 5p": 0.57}}, "ground_state": {"method": "r²SCAN", "program": "our DFT code", "energy_above_hull_meV_per_atom": 42, "magnetic_order": "none"}, "notes_on_the_results": {"notes": ["Within 1.5 eV of the Fermi level the density of states, per eV and atom and averaged over about 0.1 eV, is highest (0.80) at the lower end of that range. Within 1.5 eV of the Fermi level it is lowest (0.34) at +0.45 eV.", "The remaining notes are on the crystal's structure and ground state.", "Another structure of this formula, one from OQMD in space group Pnma, lies 40 meV per atom below the crystal."]}, "run_times": {"this_property": ["Our DFT code, r²SCAN single point with density of states, 2 runs (9 atoms, 288 k-points, 1,815-point k-mesh for the density of states): 24 to 38 s each on 16 vCPUs (Intel Xeon).", "Of these, the runs added for the analysis of the shells (methods run: r²SCAN) used 10 vCPU-minutes.", "Of these, the runs added for the analysis of the Fermi level (methods run: r²SCAN) used 6.4 vCPU-minutes.", "A calculation may also rest on runs that weren't added for it."]}}